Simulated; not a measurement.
{"formula": "P2Br4", "space_group": "P-1", "property": "relaxed structure and formation energy", "method": {"name": "r²SCAN+rVV10", "program": "dft", "known_error": "On crystals of molecules or chains in our tests, it missed measured formation enthalpies by 0.07 eV per atom and volumes by 3% on average. Its competing phases and elements may have used any of our builds. Put on one zero, their energies agreed within 0.13 meV per atom in nine of ten, but about one magnetic run in fifty ended in another state."}, "notes": ["The hull is built from a list of measured and predicted phases of these elements, in the same method. Most of those were relaxed by a learned potential and then loosely by DFT, which in a few left the potential's cell as it was.", "The cohesive energy is relative to free atoms, and not to free molecules.", "A label such as Br1 counts that element's sites, in the structure's order.", "Our list of phases has no other structure of this formula, so none was compared.", "In a crystal of molecules, the gap in r²SCAN+rVV10 was typically 35 to 45% narrower than by G₀W₀ in our tests."], "structure": {"cell": {"a": 4.338, "b": 6.759, "c": 6.713, "alpha": 81.79, "beta": 78.8, "gamma": 72.41}, "sites": [["P", "2i", 0.1114, 0.4606, 0.1438], ["Br", "2i", 0.0268, 0.8387, 0.7727], ["Br", "2i", 0.3022, 0.3093, 0.6802]], "relaxed_in": "r²SCAN+rVV10", "before_relaxation": {"source": "a calculated one, made by putting other elements into a structure from the Materials Project or the Crystallography Open Database and relaxing it with the learned potential PET-OMat", "space_group": "P-1", "cell": {"a": 4.87, "b": 7.53, "c": 7.53, "alpha": 80.79, "beta": 80.73, "gamma": 72.56}, "sites": [["P", "2i", 0.0927, 0.4658, 0.1343], ["Br", "2i", 0.044, 0.7994, 0.7819], ["Br", "2i", 0.2717, 0.3203, 0.725]]}}, "values": {"formation_energy_eV_per_atom": -0.335, "energy_above_hull_meV_per_atom": 17, "cohesive_energy_eV_per_atom": 2.5, "band_gap_eV": 2.16, "gap_is_direct": false, "least_direct_gap_eV": 2.22, "density_g_per_cm3": 3.46, "volume_Å3_per_atom": 30.55, "magnetic_order": "none", "dimensions_of_bonding": 0, "is_polar": false, "nearest_neighbours_Å": {"P–Br": 2.25}, "neighbours": {"P": "2 Br at 2.25 Å and 1 P at 2.25 Å", "Br1": "1 P at 2.25 Å", "Br2": "1 P at 2.25 Å"}, "lowest_mixture_of_other_formulas": [{"formula": "PBr3", "space_group": "Pnma", "share_of_atoms": 0.889, "formation_energy_eV_per_atom": -0.396, "structure_is_from": "the Materials Project"}, {"formula": "P", "share_of_atoms": 0.111}], "energy_above_that_mixture_meV_per_atom": 17}, "notes_on_the_results": {"notes": ["DFT reaches this structure both by itself and after a learned potential has taken the relaxation's first steps. No distortion of lower symmetry was looked for, except any that an order of spins or orbitals brings, so the crystal may be unstable against one.", "The strongest bonds, judged by their lengths, form separate P₂Br₄ groups, and the shortest contact between those is Br–Br at 3.66 Å.", "The formation energy is relative to black P (measured enthalpies usually start from red P or else from white P, which lies higher) and solid Br₂.", "No moments survive from a start with parallel spins.", "The band gap is indirect, from the zone-boundary point k = (0.5, 0.5, 0) to the zone-boundary point k = (0.5, 0.5, 0.5). The least direct gap lies at the zone-boundary point k = (0.5, 0.5, 0.5). Here k is in the reciprocal axes of the conventional cell."]}, "run_times": {"relaxation_and_ground_state": ["r²SCAN+rVV10 single point, 2 runs (6 atoms, spin-polarised): 14 s (40 k-points) and 15 s (60 k-points) on 4 vCPUs (Intel Xeon).", "r²SCAN+rVV10 relaxation, 2 runs (6 atoms): 7 s (240 k-points, 2 steps) and 10 s (60 k-points, 9 steps) on 16 vCPUs (Intel Xeon).", "r²SCAN+rVV10 relaxation, 2 runs (6 atoms): 9 s (40 k-points, 5 steps) and 21 s (30 k-points, 9 steps) on 4 vCPUs (Intel Xeon).", "r²SCAN+rVV10 single point with band energies (6 atoms, 60 k-points, bands at 186 k-points): 6 s on 16 vCPUs (Intel Xeon).", "r²SCAN+rVV10 single point with band energies (6 atoms, 60 k-points, bands at 30 k-points): 12 s on 4 vCPUs (Intel Xeon).", "Together these used 11 vCPU-minutes."]}}